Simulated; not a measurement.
{"formula": "RbGdTeS", "space_group": "R3m", "property": "electric field gradients and quadrupole couplings", "method": {"name": "r²SCAN+rVV10", "program": "dft", "known_error": "In our tests on 74 crystals, none a known magnet or with a U, 83 quadrupole couplings lay typically 10% from the measured ones, but small ones can be far off, and in four salts with nearly degenerate d orbitals Fe's Mössbauer splittings were mostly 1.6 to 3 times too large."}, "notes": ["The gradients are for atoms at rest. Vzz is the tensor's principal value of largest size. A coupling is the size of eQVzz/h, for the isotope's tabulated quadrupole moment Q (Stone, IAEA, INDC(NDS)-0833, 2021).", "Spin–orbit coupling is left out, which can move the gradients at and beside Gd and Te. In our tests it moved some heavy elements' by next to nothing, and Bi's in Bi₂Se₃ by over half.", "The gradient at Gd is less sure than the known error says: in our tests on three metals, Gd's was 0.4 to 1.6 times the measured one.", "The gradients are those of the magnetic state, whose order, uneven filling of the orbitals or slight distortion can give a site a gradient or an asymmetry that the structure's symmetry forbids. Where it makes a site's atoms differ, the largest is given. An NQR line leaves out the hyperfine field of that order, which would split it.", "The remaining notes are on the crystal's structure and ground state.", "The gap in r²SCAN+rVV10 is typically 20 to 30% too narrow, by our tests.", "With spin–orbit coupling a gap in r²SCAN+rVV10 is usually too narrow, so it needn't be nearer the real one than the gap without.", "r²SCAN+rVV10 can choose the wrong magnetic order, or give one to a crystal that really has none."], "values": {"sites": {"Rb": {"Vzz_1e21_V_per_m2": -4.68, "asymmetry": 0.0, "Vzz_axis": "along c", "isotope": "87Rb", "quadrupole_coupling_size_MHz": 15.1, "highest_NQR_line_MHz": 7.56}, "Gd": {"Vzz_1e21_V_per_m2": 4.15, "asymmetry": 0.0, "isotope": "155Gd", "quadrupole_coupling_size_MHz": 128, "highest_NQR_line_MHz": 63.8}, "Te": {"Vzz_1e21_V_per_m2": 2.98, "asymmetry": 0.01}, "S": {"Vzz_1e21_V_per_m2": -0.69, "asymmetry": 0.02, "isotope": "33S", "quadrupole_coupling_size_MHz": 1.16, "highest_NQR_line_MHz": 0.578}}}, "structure": {"cell": {"a": 4.287, "c": 24.212}, "sites": [["Rb", "3a", 0, 0, 0], ["Gd", "3a", 0, 0, 0.4847], ["Te", "3a", 0, 0, 0.2278], ["S", "3a", 0, 0, 0.7616]], "relaxed_in": "r²SCAN+rVV10", "starting_structure": "a calculated one from the Open Quantum Materials Database"}, "ground_state": {"method": "r²SCAN+rVV10", "program": "dft", "energy_above_hull_meV_per_atom": 34, "magnetic_order": "antiferromagnetic"}, "run_times": {"this_property": ["r²SCAN+rVV10 single point with electric field gradients (16 atoms, 128 k-points, spin-polarised): 2.8 min on 16 vCPUs (Intel Xeon)."]}}